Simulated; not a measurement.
{"formula": "Ni6Pt5Cu", "space_group": "Immm", "property": "relaxed structure and formation energy", "method": {"name": "r²SCAN", "program": "dft", "known_error": "On magnetic metals in our tests, it missed measured formation enthalpies by 0.08 eV per atom and volumes by 2% on average. Its competing phases and elements may have used any of our builds. Put on one zero, their energies agreed within 0.13 meV per atom in nine of ten, but about one magnetic run in fifty ended in another state."}, "notes": ["A learned potential took the relaxation's first steps, and DFT finished it. No distortion of lower symmetry was looked for, except any that an order of spins or orbitals brings, so the crystal may be unstable against one.", "The values with spin–orbit coupling rest on a further run, with no atom moved and the spins started along c. All the others leave it out.", "The hull is built from a list of measured and predicted phases of these elements, in the same method. Most of those were relaxed by a learned potential and then loosely by DFT, which in a few left the potential's cell as it was.", "In our tests the cohesive energies of 22 transition metals missed by 0.4 eV per atom on average, and a compound carries its elements' errors in proportion.", "The states at the Fermi level are averaged over about 0.1 eV.", "A label such as Ni1 counts that element's sites, in the structure's order.", "The formation energy is relative to ferromagnetic fcc Ni, fcc Pt and fcc Cu.", "Our list of phases has no other structure of this formula, so none was compared.", "r²SCAN can give a metal moments that are too large, or that the real one lacks, and can choose the wrong order."], "structure": {"cell": {"a": 3.768, "b": 7.224, "c": 11.288}, "sites": [["Ni", "4g", 0, 0.2503, 0], ["Ni", "8l", 0, 0.2488, 0.3349], ["Pt", "2b", 0, 0.5, 0.5], ["Pt", "4i", 0, 0, 0.169], ["Pt", "4j", 0.5, 0, 0.3401], ["Cu", "2c", 0.5, 0.5, 0]], "relaxed_in": "r²SCAN", "before_relaxation": {"source": "a calculated one from the Alexandria database", "space_group": "Immm", "cell": {"a": 3.796, "b": 7.311, "c": 11.363}, "sites": [["Ni", "4g", 0, 0.2511, 0], ["Ni", "8l", 0, 0.2485, 0.3344], ["Pt", "2b", 0, 0.5, 0.5], ["Pt", "4i", 0, 0, 0.1683], ["Pt", "4j", 0.5, 0, 0.3394], ["Cu", "2c", 0.5, 0.5, 0]]}}, "values": {"formation_energy_eV_per_atom": -0.1, "energy_above_hull_meV_per_atom": 27, "cohesive_energy_eV_per_atom": 5.12, "band_gap_eV": 0.0, "states_at_fermi_level_per_eV_per_atom": 1.13, "unenhanced_sommerfeld_coefficient_mJ_per_K2_per_mol_of_atoms": 2.67, "density_g_per_cm3": 15.04, "volume_Å3_per_atom": 12.8, "magnetic_order": "ferromagnetic", "kind_of_order_is_decided_in_this_method": true, "net_moment_μB_per_formula_unit": 6.91, "formation_energy_with_spin_orbit_eV_per_atom": -0.094, "band_gap_with_spin_orbit_eV": 0.0, "states_at_fermi_level_with_spin_orbit_per_eV_per_atom": 1.16, "dimensions_of_bonding": 3, "is_polar": false, "nearest_neighbours_Å": {"Ni–Pt": 2.55, "Ni–Cu": 2.59}, "neighbours": {"Ni1": "6 Pt (2 at 2.55, 2 at 2.61 and 2 at 2.63 Å), 2 Cu at 2.61 Å and 4 Ni at 2.65 Å [cuboctahedron]", "Ni2": "1 Cu at 2.59 Å, 7 Pt (4 at 2.60, 2 at 2.62 and 1 at 2.68 Å) and 4 Ni (2 at 2.65 and 2 at 2.69 Å) [cuboctahedron]", "Pt1": "8 Ni (4 at 2.60 and 4 at 2.61 Å) and 4 Pt at 2.68 Å [cuboctahedron]", "Pt2": "8 Ni (2 at 2.60, 4 at 2.62 and 2 at 2.63 Å) and 4 Pt (2 at 2.68 and 2 at 2.70 Å) [cuboctahedron]", "Pt3": "8 Ni (2 at 2.55, 4 at 2.60 and 2 at 2.68 Å), 2 Cu at 2.61 Å and 2 Pt at 2.70 Å [cuboctahedron]", "Cu": "8 Ni (4 at 2.59 and 4 at 2.61 Å) and 4 Pt at 2.61 Å [cuboctahedron]"}, "shortest_distances_of_other_pairs_Å": {"Cu–Cu": 3.77}, "lowest_mixture_of_other_formulas": [{"formula": "NiPt", "space_group": "P4/mmm", "share_of_atoms": 0.5, "formation_energy_eV_per_atom": -0.132, "structure_is_from": "the Materials Project"}, {"formula": "Ni3Pt", "space_group": "Pm-3m", "share_of_atoms": 0.333, "formation_energy_eV_per_atom": -0.09, "structure_is_from": "the Materials Project"}, {"formula": "PtCu", "space_group": "R-3m", "share_of_atoms": 0.167, "formation_energy_eV_per_atom": -0.184, "structure_is_from": "the Materials Project"}], "energy_above_that_mixture_meV_per_atom": 27}, "run_times": {"relaxation_and_ground_state": ["The learned potential PET-OMat, first guess at the structure, which DFT may not use (12 atoms): 9 s on 4 vCPUs (Intel Xeon).", "r²SCAN single point, 2 runs (12 atoms): 16 s (288 k-points, light settings) and 18 s (72 k-points, spin-polarised) on 4 vCPUs (Intel Xeon).", "r²SCAN single point, 37 runs (spin-polarised): from 7 s (12 atoms, 288 k-points, light settings) to 54 s (24 atoms, 144 k-points, light settings) on 16 vCPUs, summing to 12 min.", "r²SCAN relaxation, 4 runs (12 atoms, spin-polarised): from 13 s (288 k-points, 4 steps) to 30 s (540 k-points, 4 steps) on 16 vCPUs (AMD EPYC), summing to 96 s.", "r²SCAN single point with band energies (12 atoms, 675 k-points, bands at 233 k-points, spin-polarised): 84 s on 16 vCPUs (Intel Xeon).", "r²SCAN single point with density of states (12 atoms, 135 k-points, 1,080-point k-mesh for the density of states, spin-polarised): 17 s on 16 vCPUs (AMD EPYC).", "r²SCAN+SOC single point with density of states (12 atoms, 135 k-points, 1,080-point k-mesh for the density of states): 68 s on 16 vCPUs (AMD EPYC).", "Together these used 4.5 vCPU-hours."]}}